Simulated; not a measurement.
{"formula": "Cu2CdGeS4", "space_group": "Pmn2_1", "property": "an insulator's band gap by Slater's half-occupation idea, a semilocal stand-in for GW", "method": {"name": "the DFT-1/2 method, starting from the crystal as relaxed in r²SCAN", "program": "VASP 6.6.1; Quantum ESPRESSO 7.5 for the free atoms' tabulated potentials", "run_in": "PBEsol-1/2", "in_general": "Ferreira, Marques and Teles's method (2008) adds to PBEsol the change in an atom's potential on losing half an electron, cut off to give the widest gap. It is self-consistent, without spin–orbit coupling. Against Tran and Blaha's measured gaps (2017), ours average 0.3 eV too wide for 32 semiconductors (at worst 1.0), and too narrow for five wide-gap oxides (0.5), seven wide-gap halides (1.0), and copper(I) oxide and halides (0.9). Quantum ESPRESSO's atomic code gives that change in the potential, and VASP the levels. Our own scripts trim the change, add it to the PAW data, choose the shells and radii, and find the band edges.", "caveats": ["The compounds of copper(I) that we compared with measurement have much Cu d at the top too. On average the gaps of three halides and an oxide came out 0.9 eV too narrow, and those of six chalcopyrites with S, Se or Te 0.3 eV.", "Its base functional and its rule for d shells were kept here partly because the alternatives overshot measured gaps further, and this crystal may have been among those compared."]}, "notes": ["In plain PBEsol, the valence top's projection on the atoms' orbitals is 58% Cu d and 36% S p. Half an electron was taken from each of Cu 3d and S 3p."], "values": {"band_gap_in_PBEsol-1/2_in_eV": 1.49, "excess_of_the_least_direct_gap_over_the_band_gap_in_PBEsol-1/2_in_eV": 0}, "structure": {"cell": {"a": 7.698, "b": 6.536, "c": 6.293}, "sites": [["Cu", "4b", 0.2494, 0.172, 0], ["Cd", "2a", 0, 0.3423, 0.498], ["Ge", "2a", 0, 0.6776, 0.9958], ["S", "2a", 0, 0.3451, 0.9027], ["S", "2a", 0, 0.7047, 0.3523], ["S", "4b", 0.2304, 0.8449, 0.863]], "relaxed_in": "r²SCAN", "starting_structure": "a measured one from the Crystallography Open Database"}, "notes_on_the_results": {"notes": ["Band gap in PBEsol-1/2, by VASP, on the structure that r²SCAN gave: 1.49 eV, direct, at Γ.", "The radii were scanned on a coarser k-mesh, where plain PBEsol gives a gap of 0.42 eV. Each shell was scanned with the other kept shells corrected. With Cu 3d's potential cut off at 1.20, 1.41 and 1.65 Å, the gap is 1.47, 1.49 and 1.48 eV, against 0.66 without it, so 1.43 Å was taken, at the peak of a curve through those. With S 3p's potential cut off at 1.60, 1.87 and 2.19 Å, the gap is 1.40, 1.49 and 1.40 eV, against 0.95 without it, so 1.87 Å was taken.", "With the correction, the projection is 59% Cu d and 36% S p at the valence top, and 29% S s, 28% Ge s, 22% S p and 11% Cd s at the conduction bottom. The compounds of copper(I) that we compared with measurement have much Cu d at the top too. On average the gaps of three halides and an oxide came out 0.9 eV too narrow, and those of six chalcopyrites with S, Se or Te 0.3 eV.", "Band gap in r²SCAN itself, by our DFT code in the ground state: 0.81 eV, direct, at Γ."]}, "run_times": {"this_calculation": ["VASP, PBEsol-1/2 ground state and band-edge search, with the coarser runs that choose the correction (16 atoms, 72 k-points): 13 min on 16 vCPUs (AMD EPYC)."]}}